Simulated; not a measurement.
{"formula": "Na4Al3Si3O12Cl", "space_group": "P-43n", "property": "effective masses", "method": {"name": "r²SCAN without spin–orbit coupling or phonons, as the bare bands' conductivity masses, averaged over each edge's carriers at 300 K", "program": "The DFT code and BoltzTraP2 26.3.1", "known_error": "We have no test on bands as narrow as its holes', whose masses depend strongly on the functional, and whose real carriers often hop as small polarons, while in our tests the electrons' masses of 12 semiconductors were 8% off HSE06's."}, "notes": ["The distance to the next band is the least at one k-point, among the states within 0.1 eV of the edge.", "The remaining notes are on the crystal's structure and ground state.", "The gap in r²SCAN is typically 20 to 30% too narrow, by our tests."], "caution": "The crystal's structure or ground state is in some doubt; see the notes after the results.", "values": {"electron_mass_mₑ": 0.51, "electron_density_of_states_mass_mₑ": 0.51, "effective_density_of_conduction_states_at_300_K_per_cm3": 9e+18, "conduction_bottom_at": "Γ", "distance_to_the_next_conduction_band_eV": 1.8, "hole_mass_mₑ": 12, "hole_density_of_states_mass_mₑ": 14, "effective_density_of_valence_states_at_300_K_per_cm3": 1.3e+21, "valence_top_at": "Γ", "distance_to_the_next_valence_band_eV": 0.0}, "structure": {"cell": {"a": 8.867}, "sites": [["Na", "8e", 0.1771, 0.1771, 0.1771], ["Al", "6c", 0.25, 0.5, 0], ["Si", "6d", 0.25, 0, 0.5], ["O", "24i", 0.0641, 0.3612, 0.649], ["Cl", "2a", 0, 0, 0]], "relaxed_in": "r²SCAN", "starting_structure": "a measured one from the Crystallography Open Database"}, "ground_state": {"method": "r²SCAN", "program": "dft", "energy_above_hull_meV_per_atom": 0, "magnetic_order": "none"}, "notes_on_the_results": {"notes": ["Three bands meet at the valence top.", "The remaining notes are on the crystal's structure and ground state.", "Learned potentials relaxed some other structures of this formula and put them higher, and DFT didn't calculate them, so one may still be lower."]}, "run_times": {"this_property": ["r²SCAN single point with band energies, 5 runs (46 atoms, 3×3×3 k-mesh): from 15 s (bands at 10 k-points) to 2.5 min (bands at 320 k-points) on 16 vCPUs (AMD EPYC), summing to 6.4 min.", "BoltzTraP2, band interpolation and Boltzmann transport (46 atoms, 19 bands, 52 irreducible k-points): 6 s on 4 vCPUs (AMD EPYC).", "Together these used 1.7 vCPU-hours."]}}